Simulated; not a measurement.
{"formula": "Nb12AuGa3", "space_group": "Pmmm", "property": "plasma frequency and Fermi velocity", "method": {"name": "r²SCAN", "program": "The DFT code and BoltzTraP2 26.3.1", "known_error": "In our tests on 28 metals, its plasma frequencies missed the measured ones by 13% in the median and were mostly too high, most of all in the magnets Fe and FeSn, at 1.7 and 2.6 times the measured."}, "notes": ["BoltzTraP2 interpolated the bands from 2347 irreducible k-points. The sums over the Fermi surface are at 300 K, without spin–orbit coupling. The plasma frequency is Drude's, unscreened. All electrons are taken to have one mean free path λ, which isn't calculated. Correlations that make electrons heavier are left out.", "These are the figures of the magnetic order that is given, and can change much with that order."], "caution": "The crystal's structure or ground state is in some doubt; see the notes after the results.", "structure": {"cell": {"a": 5.169, "b": 5.184, "c": 10.357}, "sites": [["Nb", "2m", 0, 0.2511, 0], ["Nb", "2n", 0, 0.249, 0.5], ["Nb", "2s", 0.5, 0, 0.1219], ["Nb", "2s", 0.5, 0, 0.3723], ["Nb", "4x", 0.2498, 0.5, 0.2524], ["Au", "1f", 0.5, 0.5, 0], ["Ga", "1h", 0.5, 0.5, 0.5], ["Ga", "2q", 0, 0, 0.2514]], "relaxed_in": "r²SCAN", "starting_structure": "a calculated one from the Alexandria database"}, "values": {"plasma_frequency_eV": 2.97, "rms_fermi_velocity_1e5_m_per_s": 2.04, "resistivity_times_mean_free_path_1e-16_ohm_m2": 12.8, "lowest_plasma_frequency_eV": 2.59, "highest_plasma_frequency_eV": 3.17, "resistivity_times_mean_free_path_along_best_axis_1e-16_ohm_m2": 11.6, "resistivity_times_mean_free_path_along_worst_axis_1e-16_ohm_m2": 15.7, "spin_polarisation_of_current_percent": -5}, "ground_state": {"method": "r²SCAN", "program": "dft", "energy_above_hull_meV_per_atom": 37, "magnetic_order": "ferromagnetic", "kind_of_order_is_decided_in_this_method": false}, "notes_on_the_results": {"notes": ["The plasma frequency is 3.17 eV along b, 3.11 along a and 2.59 along c, with a root mean square of 2.97.", "The resistivity times λ is 11.6 × 10⁻¹⁶ Ω m² along b, 12.0 along a and 15.7 along c, with a harmonic mean of 12.8.", "The mean plasma frequency is 2.05 eV for the majority spin and 2.15 eV for the minority spin, which add in squares. In these sums the two spins have 0.71 and 0.69 states per eV and atom, with root-mean-square velocities of 1.97 and 2.11 × 10⁵ m/s. With one relaxation time, the current's spin polarisation is 5%, in favour of the minority spin.", "The remaining notes are on the crystal's structure and ground state.", "The magnetic order is undecided, since the lowest states are too close to rank with confidence. DFT often gives a metal weak moments that the real one lacks, so this one's may not be real."]}, "run_times": {"this_property": ["r²SCAN single point with band energies, 14 runs (16 atoms, 320 k-points, spin-polarised): from 23 s (bands at 64 k-points) to 1.7 min (bands at 320 k-points) on 16 vCPUs, summing to 15 min.", "BoltzTraP2, band interpolation and Boltzmann transport, 5 runs (16 atoms, 24 bands): from 5 s (150 irreducible k-points) to 39 s (2,347 irreducible k-points) on 4 vCPUs (AMD EPYC), summing to 65 s.", "Together these used 4.0 vCPU-hours."]}}